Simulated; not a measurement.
{"formula": "YAgPd6O8", "space_group": "Pm-3", "property": "optical response and colour of a metal", "method": {"name": "r²SCAN", "program": "dft", "known_error": "In our tests on 21 metals, its reflectance near 633 nm missed the measured one by 4 percentage points in the median, but by 19 to 28 in copper, TiN and AuAl₂, and in an earlier test by 38 in VN."}, "notes": ["The spectrum is that of independent particles, without local fields or spin–orbit coupling. The free electrons' damping isn't calculated, but taken as 0.1 eV. The transitions between bands are smeared by 0.1 eV, and their lifetimes, which would smooth peaks and dips, are left out.", "A reflectance is a flat surface's at normal incidence, and the colour is that of its mirror reflection in daylight. They and ε are means over polarisations. The film is free-standing and has that mean ε, and the sunlight is AM1.5G. The sphere is far smaller than the wavelength, and a value for a range is a mean over photon energy. The dip is the lowest clear local minimum from 390 to 750 nm, and its place is only rough.", "The remaining notes are on the crystal's structure and ground state.", "r²SCAN puts Cu's and Ag's filled d levels too high, so such a compound's gap is typically 0.8 to 1.5 eV too narrow, and can close."], "caution": "Some of these results are doubtful; see the notes after them.", "structure": {"cell": {"a": 5.776}, "sites": [["Ag", "1a", 0, 0, 0], ["Y", "1b", 0.5, 0.5, 0.5], ["Pd", "6f", 0.2494, 0, 0.5], ["O", "8i", 0.2615, 0.2615, 0.2615]], "relaxed_in": "r²SCAN", "starting_structure": "a calculated one, made by putting other elements into a structure from the Materials Project or the Crystallography Open Database and relaxing it with the learned potential PET-OMat"}, "values": {"unscreened_plasma_energy_of_free_electrons_eV": null, "lowest_plasmon_eV": null, "interband_onset_eV": null, "reflectance_percent": {"450 nm": 35, "550 nm": 35, "633 nm": 41, "650 nm": 43}, "permittivity_at_633_nm": {"ε1": 2.4, "ε2": 11}, "dip_in_reflectance": {"wavelength_nm": 500, "reflectance_percent": 31}, "interband_ε2": {"0.5 eV": 13, "0.75 eV": 6.9, "1 eV": 8.1, "1.25 eV": 13, "1.5 eV": 13, "2 eV": 10, "3 eV": 9.6, "5 eV": 3.4}, "colour_CIELAB": {"L*": 66, "a*": 6, "b*": 1, "C*": 6}, "sunlight_absorbed_by_an_opaque_piece_percent": 62, "daylight_through_a_10_nm_film_percent": 44, "absorption_of_a_small_sphere_in_water_um2_per_um3": {"400 to 700 nm": 17, "700 to 1350 nm": 4.8}, "mean_interband_ε2_from_800_to_2500_nm": 9.9}, "ground_state": {"method": "r²SCAN", "program": "dft", "energy_above_hull_meV_per_atom": 18, "magnetic_order": "none"}, "notes_on_the_results": {"notes": ["In this method it is a semimetal, whose few free carriers depend on how the Fermi level is smeared. Their plasma energy comes out about 1.0 eV, which is too rough to count as a value, and the plasmon gets none either.", "Up to 8 eV, the mean ε₂ of the transitions between bands has local peaks of 16 at 1.7 eV, 9.8 at 2.9 eV and 5.6 at 5.9 eV. It is already over 1 at 0.3 eV, the lowest energy that is looked at, so no onset is given.", "Between 0.5 and 5 eV, a small sphere of it in water absorbs with its most prominent peak at 4.44 eV, where its cross-section for each volume is 50 μm² per μm³ and ε is 1.2 + 4.3i. The sphere's plasmon needs ε₁ near −3.5 and a small ε₂."]}, "run_times": {"this_property": ["r²SCAN single point with independent-particle optics (16 atoms, 432 k-points, 190 bands, k·p interpolation between the k-points): 92 s on 4 vCPUs (AMD EPYC)."]}}